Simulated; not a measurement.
{"formula": "ZnCN2", "space_group": "I-42d", "property": "vacancy", "of": {"defect": "C vacancy", "charge": 0}, "method": {"name": "r²SCAN supercell, relaxed in a fixed cell", "program": "dft", "known_error": "In 25 pure metals the vacancy's energy was 0.3 eV from the measured one on average and up to 1.1 eV off, and five vacancies other than O's in compounds with a gap were 0.2 to 1.1 eV too low; no alloy or metallic compound was checked, and of magnetic compounds only two oxides, whose O vacancies were 0.3 and 0.9 eV too high."}, "notes": ["It is in a supercell of 64 atoms that repeats every 10.3 Å.", "In the compound the chemical potential of C is at most its element's, and wherever it is lower, the vacancy costs less by as much.", "Only the neutral defect was calculated, though in a crystal with a gap a charged one may cost less.", "The remaining notes are on the crystal's structure and ground state.", "The gap in r²SCAN is typically 20 to 30% too narrow, by our tests."], "caution": "The crystal's structure or ground state is in some doubt; see the notes after the results.", "structure": {"cell": {"a": 8.786, "c": 5.411}, "sites": [["Zn", "8d", 0.0464, 0.25, 0.125], ["C", "8d", 0.5685, 0.25, 0.125], ["N", "16e", 0.0723, 0.6912, 0.4202]], "relaxed_in": "r²SCAN", "starting_structure": "a measured one from the Crystallography Open Database"}, "values": {"formation_energy_with_its_atom_put_in_its_element_eV": 3.24, "the_same_with_no_atom_moved_eV": 7.47, "element_as": "graphite (space group P6_3/mmc)", "change_of_net_moment_muB": 2.0}, "ground_state": {"method": "r²SCAN", "program": "dft", "energy_above_hull_meV_per_atom": 0, "magnetic_order": "none"}, "notes_on_the_results": {"notes": ["Relaxing moves the nearest atoms: 2 N by 0.58 Å inwards. The distances that shorten by 0.4 Å or more, to under 3.6 Å, are 1 N–N from 2.45 to 1.28 Å, 2 N–Zn from 3.72 to 2.99 Å and 2 N–Zn from 3.99 to 3.22 Å.", "The crystal's gap in r²SCAN is 3.86 eV, and the vacancy leaves 2.0 electrons in it, about 1.4 eV above the valence band, and 2.0 empty states in it, about 3.2 eV above the valence band.", "A learned potential (PET-OMat) gave DFT its first guess, and found no other low minimum by pushing the atoms around this vacancy. From the undistorted crystal, DFT reached the same energy. A further starting structure for DFT had a new bond between two of the vacancy's anions. That gave no clearly lower form.", "The remaining notes are on the crystal's structure and ground state.", "Learned potentials relaxed some other structures of this formula and put them higher, and DFT didn't calculate them, so one may still be lower."]}, "run_times": {"this_property": ["The learned potential PET-OMat, relaxations of a supercell with a vacancy (63 atoms, 1 defect position): 87 s on 16 vCPUs (AMD EPYC).", "r²SCAN relaxation in a fixed cell, 7 runs (2×2×2 k-mesh): from 20 s (64 atoms, 6 steps) to 56 s (63 atoms, 11 steps) on 16 vCPUs (AMD EPYC), summing to 4.0 min.", "r²SCAN single point, 14 runs (63 atoms, spin-polarised): from 18 s (2×2×2 k-mesh) to 51 s (3×3×3 k-mesh) on 16 vCPUs (AMD EPYC), summing to 6.0 min.", "r²SCAN single point, 2 runs (16 atoms): 7 s (32 k-points) and 12 s (108 k-points) on 4 vCPUs (AMD EPYC).", "Together these used 3.1 vCPU-hours.", "Its runs, timed or not, include those on the perfect crystal, but not any shared ones behind its element's energy."]}}